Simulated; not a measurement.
{"material": "β-Al₀.₂₅Ga₁.₇₅O₃/β-Al₁.₂₅Ga₀.₇₅O₃ on β-Al₀.₅Ga₁.₅O₃(001)", "family": "junctions of β-Ga₂O₃'s alloys", "design": {"substrate": "beta-Al0.5Ga1.5O3", "face": "001", "first": "beta-Al0.25Ga1.75O3", "second": "beta-Al1.25Ga0.75O3"}, "junction": "β-Al₀.₂₅Ga₁.₇₅O₃/β-Al₁.₂₅Ga₀.₇₅O₃ on β-Al₀.₅Ga₁.₅O₃(001)", "structure": "β-gallia", "substrate": "β-Al₀.₅Ga₁.₅O₃", "face": "(001)", "method": {"program": "dft", "version": "0.2.0 for most permittivities and relaxations of superlattices", "settings": "PAW at 520 eV. Each layer is relaxed in r²SCAN as a strained bulk crystal. Its band edges are those of a dielectric-dependent hybrid, which is PBE0 with its share of exact exchange set once to the inverse of the layer's electronic permittivity in r²SCAN. r²SCAN adds the shifts from a finer k-mesh and from spin–orbit coupling. The potentials at the atoms of an r²SCAN superlattice line up the two layers, whose middles are held while the interfaces relax, and the barriers are the mean of its two interfaces'."}, "check_against_measurements": {"summary": "The barrier for electrons was compared with 10 measured junctions of β-(Al,Ga)₂O₃ on β-Ga₂O₃ (Bhuiyan et al., 2020, 2021 and 2023; Wakabayashi et al., 2018), each a valence offset from photoemission plus measured gaps, with up to 52% Al, which was rounded to eighths. Its mean error was 0.07 eV in a value and 0.12 eV in a change between two junctions, but nine of the ten come from one laboratory and are uncertain by 0.15 to 0.2 eV, and four are on (100), which isn't offered here since its calculated value depends by up to 0.2 eV on where the alloy's cell is cut. The barrier for holes, on which the type of alignment rests, failed its check, and the face's effect, alloys with In or more Al, other substrates and the gaps are unchecked.", "properties": {"barrier for electrons": {"bar": "met", "least_change_taken_as_resolved": "0.2 eV"}}, "failed": {"barrier for holes": "an error in a change of 0.133 eV, against a bar of 0.06 and 0.125 for predicting no change"}}, "warnings": "An alloy is one small ordered cell, the interfaces are undoped, and the atoms don't vibrate. Whether a layer could be grown, or would relax its strain, separate or take another structure, is untested.", "definitions": "The barrier for electrons is the second layer's conduction edge less the first's, and that for holes is the first's valence edge less the second's. Of the four methods, the last is the result, and the only one that the check against measurements speaks of. The substrate only sets the lattice in the plane. Strain is positive under tension, against a lattice that in an alloy is interpolated linearly between calculated ones.", "barriers_from_the_first_layer_into_the_second_eV": {"r²SCAN": {"electrons": 0.875, "holes": -0.095}, "HSE06": {"electrons": 0.826, "holes": -0.052}, "dielectric-dependent hybrid": {"electrons": 0.96, "holes": 0.187}, "that hybrid with spin–orbit coupling": {"electrons": 0.96, "holes": 0.186}}, "calculated_alignment": "straddling (type I)", "layers": [{"material": "β-Al₀.₂₅Ga₁.₇₅O₃", "is_an_ordered_model_of_an_alloy": true, "strains_along_the_cell_vectors_in_the_plane_percent": [-0.46, -0.53], "principal_strains_in_the_plane_percent": [-0.53, -0.46], "strain_along_the_growth_percent": 0.29, "mean_bonds_A": {"Al–O": 1.939, "Ga–O": 1.99, "Ga–O in tetrahedra": 1.841}, "electronic_permittivity_r2scan": 3.66, "share_of_exact_exchange": 0.273, "orbitals_of_the_edges_r2scan": {"valence": {"O 2p": 0.985, "Ga 4p": 0.005, "Ga 3d": 0.007}, "conduction": {"O 2s": 0.315, "O 2p": 0.026, "Al 3s": 0.039, "Ga 4s": 0.605, "Ga 4p": 0.014}}, "gap_eV": {"r²SCAN": 3.248, "HSE06": 4.388, "dielectric-dependent hybrid": 5.348, "that hybrid with spin–orbit coupling": 5.348}, "structure_before_relaxing_A": {"symbols": ["O", "O", "O", "O", "O", "O", "O", "O", "O", "O", "O", "O", "Al", "Ga", "Ga", "Ga", "Ga", "Ga", "Ga", "Ga"], "cell": [[12.142, 0.0, 0.0], [0.0, 3.007, 0.0], [-1.387957, 0.0, 5.633769]], "positions": [[1.850755, 0.0, 0.619715], [7.921755, 1.5035, 0.619715], [5.665727, 0.0, 1.447879], [11.736727, 1.5035, 1.447879], [9.434897, 0.0, 2.461957], [3.363897, 1.5035, 2.461957], [1.319146, 0.0, 3.171812], [7.390146, 1.5035, 3.171812], [5.088316, 0.0, 4.18589], [-0.982684, 1.5035, 4.18589], [8.903288, 0.0, 5.014054], [2.832288, 1.5035, 5.014054], [7.577901, 0.0, 1.769003], [1.506901, 1.5035, 1.769003], [3.176141, 0.0, 3.864765], [9.247141, 1.5035, 3.864765], [10.764689, 0.0, 1.154923], [4.693689, 1.5035, 1.154923], [-0.010646, 0.0, 4.478846], [6.060354, 1.5035, 4.478846]]}, "structure_after_relaxing_A": {"symbols": ["O", "O", "O", "O", "O", "O", "O", "O", "O", "O", "O", "O", "Al", "Ga", "Ga", "Ga", "Ga", "Ga", "Ga", "Ga"], "cell": [[12.142, 0.0, 0.0], [0.0, 3.007, 0.0], [-1.389609, 0.0, 5.633066]], "positions": [[1.850468, 0.0, 0.609795], [7.8929, 1.5035, 0.672498], [5.734308, 0.0, 1.456899], [11.725418, 1.5035, 1.431491], [9.377347, 0.0, 2.426821], [3.383186, 1.5035, 2.464568], [1.324409, 0.0, 3.170387], [7.374218, 1.5035, 3.127803], [5.108573, -0.0, 4.207486], [-1.008812, 1.5035, 4.176736], [8.854899, -0.0, 4.999444], [2.842406, 1.5035, 5.035366], [7.559316, -0.0, 1.782311], [1.494751, 1.5035, 1.771925], [3.214199, 0.0, 3.870978], [9.238847, 1.5035, 3.833593], [10.72154, -0.0, 1.136349], [4.725484, 1.5035, 1.168857], [-0.001879, 0.0, 4.474702], [6.112327, 1.5035, 4.51265]]}}, {"material": "β-Al₁.₂₅Ga₀.₇₅O₃", "is_an_ordered_model_of_an_alloy": true, "strains_along_the_cell_vectors_in_the_plane_percent": [1.39, 1.66], "principal_strains_in_the_plane_percent": [1.39, 1.66], "strain_along_the_growth_percent": -0.87, "mean_bonds_A": {"Al–O": 1.946, "Al–O in tetrahedra": 1.792, "Ga–O in tetrahedra": 1.846}, "electronic_permittivity_r2scan": 3.26, "share_of_exact_exchange": 0.307, "orbitals_of_the_edges_r2scan": {"valence": {"O 2p": 0.98, "Al 3p": 0.006, "Ga 4p": 0.007}, "conduction": {"O 2s": 0.306, "O 2p": 0.062, "Al 3s": 0.244, "Ga 4s": 0.378, "Ga 4p": 0.005}}, "gap_eV": {"r²SCAN": 4.028, "HSE06": 5.162, "dielectric-dependent hybrid": 6.494, "that hybrid with spin–orbit coupling": 6.495}, "structure_before_relaxing_A": {"symbols": ["O", "O", "O", "O", "O", "O", "O", "O", "O", "O", "O", "O", "Al", "Al", "Al", "Al", "Al", "Ga", "Ga", "Ga"], "cell": [[12.142, 0.0, 0.0], [0.0, 3.007, 0.0], [-1.360173, 0.0, 5.472034]], "positions": [[1.853811, 0.0, 0.601924], [7.924811, 1.5035, 0.601924], [5.672868, 0.0, 1.406313], [11.743868, 1.5035, 1.406313], [9.447038, 0.0, 2.391279], [3.376038, 1.5035, 2.391279], [1.334789, 0.0, 3.080755], [7.405789, 1.5035, 3.080755], [5.10896, 0.0, 4.065721], [-0.96204, 1.5035, 4.065721], [8.928016, 0.0, 4.87011], [2.857016, 1.5035, 4.87011], [7.586626, 0.0, 1.718219], [1.515626, 1.5035, 1.718219], [3.195201, 0.0, 3.753815], [9.266201, 1.5035, 3.753815], [10.770385, 0.0, 1.121767], [4.699385, 1.5035, 1.121767], [0.011443, 0.0, 4.350267], [6.082443, 1.5035, 4.350267]]}, "structure_after_relaxing_A": {"symbols": ["O", "O", "O", "O", "O", "O", "O", "O", "O", "O", "O", "O", "Al", "Al", "Al", "Al", "Al", "Ga", "Ga", "Ga"], "cell": [[12.142, 0.0, 0.0], [0.0, 3.007, 0.0], [-1.41791, 0.0, 5.474166]], "positions": [[1.764312, 0.0, 0.644008], [7.881996, 1.5035, 0.628169], [5.739403, 0.0, 1.435632], [11.715405, 1.5035, 1.412618], [9.43082, -0.0, 2.354712], [3.30059, 1.5035, 2.380785], [1.32056, 0.0, 3.08134], [7.437887, 1.5035, 3.096293], [4.997924, -0.0, 4.035006], [-1.061762, 1.5035, 4.038625], [8.9692, 0.0, 4.887268], [2.842135, 1.5035, 4.839169], [7.599171, 0.0, 1.731371], [1.450652, 1.5035, 1.733895], [3.150547, -0.0, 3.730602], [9.244463, 1.5035, 3.760312], [10.782703, 0.0, 1.138993], [4.710696, 1.5035, 1.139742], [-0.058073, -0.0, 4.342906], [6.022271, 1.5035, 4.330218]]}}], "superlattice": {"thicknesses_A": {"β-Al₀.₂₅Ga₁.₇₅O₃": 14.1, "β-Al₁.₂₅Ga₀.₇₅O₃": 13.7}, "atoms_held": [1, 4, 7, 10, 13, 16, 19, 21, 23, 25, 26, 28, 31, 34, 37, 39, 41, 44, 46, 48, 51, 53, 54, 56, 58, 60, 63, 66, 69, 72, 75, 78, 80, 82, 85, 88, 91, 93, 95, 98], "structure_before_relaxing_A": {"symbols": ["O", "O", "O", "O", "O", "O", "O", "O", "O", "O", "O", "O", "O", "O", "O", "O", "O", "O", "O", "O", "O", "O", "O", "O", "O", "O", "O", "O", "O", "O", "Al", "Al", "Al", "Ga", "Ga", "Ga", "Ga", "Ga", "Ga", "Ga", "Ga", "Ga", "Ga", "Ga", "Ga", "Ga", "Ga", "Ga", "Ga", "Ga", "O", "O", "O", "O", "O", "O", "O", "O", "O", "O", "O", "O", "O", "O", "O", "O", "O", "O", "O", "O", "O", "O", "O", "O", "O", "O", "O", "O", "O", "O", "Al", "Al", "Al", "Al", "Al", "Al", "Al", "Al", "Al", "Al", "Al", "Al", "Ga", "Ga", "Ga", "Ga", "Ga", "Ga", "Ga", "Ga"], "cell": [[12.142, 0.0, 0.0], [0.0, 3.007, 0.0], [5.123202, 0.0, 27.76808]], "positions": [[1.850468, 0.0, 0.609795], [12.602859, 0.0, 6.242861], [11.21325, 0.0, 11.875927], [7.8929, 1.5035, 0.672498], [6.503291, 1.5035, 6.305564], [5.113682, 1.5035, 11.93863], [5.734308, 0.0, 1.456899], [4.344699, 0.0, 7.089965], [2.95509, 0.0, 12.723031], [11.725418, 1.5035, 1.431491], [10.335809, 1.5035, 7.064557], [8.9462, 1.5035, 12.697623], [9.377347, 0.0, 2.426821], [7.987738, 0.0, 8.059887], [6.598129, 0.0, 13.692953], [3.383186, 1.5035, 2.464568], [1.993577, 1.5035, 8.097634], [12.745968, 1.5035, 13.7307], [1.324409, 0.0, 3.170387], [12.0768, 0.0, 8.803453], [7.374218, 1.5035, 3.127803], [5.984609, 1.5035, 8.760869], [5.108573, 0.0, 4.207486], [3.718964, 0.0, 9.840552], [11.133188, 1.5035, 4.176736], [9.743579, 1.5035, 9.809802], [8.854899, 0.0, 4.999444], [7.46529, 0.0, 10.63251], [2.842406, 1.5035, 5.035366], [13.594797, 1.5035, 10.668432], [7.559316, 0.0, 1.782311], [6.169707, 0.0, 7.415377], [4.780098, 0.0, 13.048443], [1.494751, 1.5035, 1.771925], [12.247142, 1.5035, 7.404991], [10.857533, 1.5035, 13.038057], [3.214199, 0.0, 3.870978], [1.82459, 0.0, 9.504044], [9.238847, 1.5035, 3.833593], [7.849238, 1.5035, 9.466659], [10.72154, 0.0, 1.136349], [9.331931, 0.0, 6.769415], [7.942322, 0.0, 12.402481], [4.725484, 1.5035, 1.168857], [3.335875, 1.5035, 6.801923], [14.088266, 1.5035, 12.434989], [12.140121, 0.0, 4.474702], [10.750512, 0.0, 10.107768], [6.112327, 1.5035, 4.51265], [4.722718, 1.5035, 10.145716], [9.723334, 0.0, 17.463756], [8.305424, 0.0, 22.937922], [3.699018, 1.5035, 17.447917], [14.423108, 1.5035, 22.922083], [13.698426, 0.0, 18.25538], [12.280516, 0.0, 23.729546], [7.532428, 1.5035, 18.232366], [6.114518, 1.5035, 23.706532], [5.247842, 0.0, 19.17446], [15.971933, 0.0, 24.648626], [11.259612, 1.5035, 19.200533], [9.841702, 1.5035, 24.674699], [10.697493, 0.0, 14.426922], [9.279582, 0.0, 19.901088], [7.861672, 0.0, 25.375254], [4.67282, 1.5035, 14.441875], [15.39691, 1.5035, 19.916041], [13.979, 1.5035, 25.390207], [14.374856, 0.0, 15.380588], [12.956946, 0.0, 20.854754], [11.539036, 0.0, 26.32892], [8.31517, 1.5035, 15.384207], [6.89726, 1.5035, 20.858373], [5.47935, 1.5035, 26.332539], [6.204132, 0.0, 16.23285], [4.786222, 0.0, 21.707016], [15.510313, 0.0, 27.181182], [12.219068, 1.5035, 16.184751], [10.801158, 1.5035, 21.658917], [9.383248, 1.5035, 27.133083], [15.558194, 0.0, 18.551119], [14.140284, 0.0, 24.025285], [9.409674, 1.5035, 18.553643], [7.991764, 1.5035, 24.027809], [12.52748, 0.0, 15.076184], [11.10957, 0.0, 20.55035], [9.691659, 0.0, 26.024516], [6.479396, 1.5035, 15.105894], [5.061486, 1.5035, 20.58006], [15.785575, 1.5035, 26.054226], [6.599725, 0.0, 17.958741], [5.181815, 0.0, 23.432907], [12.669718, 1.5035, 17.95949], [11.251808, 1.5035, 23.433656], [9.318859, 0.0, 15.688488], [7.900949, 0.0, 21.162654], [6.483039, 0.0, 26.63682], [3.257203, 1.5035, 15.6758], [13.981294, 1.5035, 21.149966], [12.563384, 1.5035, 26.624132]]}, "structure_after_relaxing_A": {"symbols": ["O", "O", "O", "O", "O", "O", "O", "O", "O", "O", "O", "O", "O", "O", "O", "O", "O", "O", "O", "O", "O", "O", "O", "O", "O", "O", "O", "O", "O", "O", "Al", "Al", "Al", "Ga", "Ga", "Ga", "Ga", "Ga", "Ga", "Ga", "Ga", "Ga", "Ga", "Ga", "Ga", "Ga", "Ga", "Ga", "Ga", "Ga", "O", "O", "O", "O", "O", "O", "O", "O", "O", "O", "O", "O", "O", "O", "O", "O", "O", "O", "O", "O", "O", "O", "O", "O", "O", "O", "O", "O", "O", "O", "Al", "Al", "Al", "Al", "Al", "Al", "Al", "Al", "Al", "Al", "Al", "Al", "Ga", "Ga", "Ga", "Ga", "Ga", "Ga", "Ga", "Ga"], "cell": [[12.142, 0.0, 0.0], [0.0, 3.007, 0.0], [5.123202, 0.0, 27.76808]], "positions": [[1.861589, 0.0, 0.629252], [12.602859, 0.0, 6.242861], [11.220011, 0.0, 11.867213], [7.880745, 1.5035, 0.668224], [6.503291, 1.5035, 6.305564], [5.130474, 1.5035, 11.943695], [5.727682, -0.0, 1.461376], [4.344699, 0.0, 7.089965], [2.975345, 0.0, 12.727358], [11.728523, 1.5035, 1.456973], [10.335809, 1.5035, 7.064557], [8.948683, 1.5035, 12.677974], [9.375265, -0.0, 2.418472], [7.987738, 0.0, 8.059887], [6.600353, 0.0, 13.732145], [3.386562, 1.5035, 2.467244], [1.993577, 1.5035, 8.097634], [12.742196, 1.5035, 13.733154], [1.328902, 0.0, 3.18057], [12.0768, 0.0, 8.803453], [7.374282, 1.5035, 3.127662], [5.984609, 1.5035, 8.760869], [5.110245, 0.0, 4.211299], [3.718964, 0.0, 9.840552], [11.131567, 1.5035, 4.182224], [9.743579, 1.5035, 9.809802], [8.854899, 0.0, 4.999444], [7.462462, -0.0, 10.636664], [2.842406, 1.5035, 5.035366], [13.60228, 1.5035, 10.672959], [7.552424, -0.0, 1.785115], [6.169707, 0.0, 7.415377], [4.809053, 0.0, 13.05446], [1.494782, 1.5035, 1.790413], [12.247142, 1.5035, 7.404991], [10.857584, 1.5035, 13.020328], [3.219422, 0.0, 3.873291], [1.82459, 0.0, 9.504044], [9.239661, 1.5035, 3.831287], [7.849238, 1.5035, 9.466659], [10.729081, 0.0, 1.132632], [9.331931, 0.0, 6.769415], [7.92701, -0.0, 12.414698], [4.719042, 1.5035, 1.159028], [3.335875, 1.5035, 6.801923], [14.093632, 1.5035, 12.439675], [12.140121, 0.0, 4.474702], [10.747573, -0.0, 10.102334], [6.112327, 1.5035, 4.51265], [4.724841, 1.5035, 10.148498], [9.711369, -0.0, 17.452321], [8.305424, 0.0, 22.937922], [3.69995, 1.5035, 17.45025], [14.423108, 1.5035, 22.922083], [13.698426, 0.0, 18.25538], [12.275007, -0.0, 23.723635], [7.532428, 1.5035, 18.232366], [6.11229, 1.5035, 23.717935], [5.247842, 0.0, 19.17446], [15.97107, -0.0, 24.638591], [11.259612, 1.5035, 19.200533], [9.846725, 1.5035, 24.682347], [10.717606, 0.0, 14.436189], [9.279582, 0.0, 19.901088], [7.864303, 0.0, 25.380787], [4.644929, 1.5035, 14.425817], [15.39691, 1.5035, 19.916041], [13.966539, 1.5035, 25.37391], [14.384369, 0.0, 15.380677], [12.956946, 0.0, 20.854754], [11.557237, 0.0, 26.344109], [8.30428, 1.5035, 15.346769], [6.89726, 1.5035, 20.858373], [5.468564, 1.5035, 26.361486], [6.19028, -0.0, 16.238855], [4.786222, 0.0, 21.707016], [15.456845, -0.0, 27.11386], [12.231263, 1.5035, 16.182694], [10.801158, 1.5035, 21.658917], [9.402657, 1.5035, 27.145709], [15.558194, 0.0, 18.551119], [14.12427, -0.0, 24.022054], [9.409674, 1.5035, 18.553643], [7.997639, 1.5035, 24.03485], [12.546097, 0.0, 15.076146], [11.10957, 0.0, 20.55035], [9.705589, 0.0, 26.04062], [6.453871, 1.5035, 15.107632], [5.061486, 1.5035, 20.58006], [15.778905, 1.5035, 26.015016], [6.599127, -0.0, 17.961017], [5.181815, 0.0, 23.432907], [12.67081, 1.5035, 17.957695], [11.251808, 1.5035, 23.433656], [9.30988, -0.0, 15.668927], [7.900949, 0.0, 21.162654], [6.48657, 0.0, 26.644241], [3.255059, 1.5035, 15.678344], [13.981294, 1.5035, 21.149966], [12.581403, 1.5035, 26.654003]]}}, "run_times": ["r²SCAN relaxation of a strained layer in the DFT code, 2 runs (20 atoms): 25 to 52 s each on 16 vCPUs (AMD EPYC, Intel Xeon).", "r²SCAN bands and permittivity of a strained layer in the DFT code, 2 runs (20 atoms): 109 to 159 s each on 16 vCPUs (Intel Xeon).", "r²SCAN, HSE06, dielectric-dependent hybrid and spin–orbit levels of a strained layer in the DFT code, 2 runs (20 atoms): 99 to 143 s each on 16 vCPUs (Intel Xeon).", "r²SCAN relaxation of the superlattice (100 atoms): 62 s on 16 vCPUs (AMD EPYC)."]}